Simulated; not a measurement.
{"formula": "Hf6Co23", "space_group": "Fm-3m", "property": "orbital make-up of the electronic states", "method": {"name": "r²SCAN, with Löwdin's projections of the states", "program": "our DFT code", "known_error": "In our tests on 61 crystals, our DFT code and VASP agreed within 0.05 eV on a centre and 1 point on a share nine times in ten, but another choice of orbitals often changes a share by 10 to 60% of itself, and typically moves a centre by 0.1 eV, or by 0.3 for an early metal's d and 0.7 for a metal's p."}, "notes": ["Our DFT code projects the states on free atoms' orbitals, made orthogonal by Löwdin's method, and our own script averages over energy, so counts and shares are approximate.", "A shell's centre is the mean energy of the middle 80% of its filled states, over all its element's atoms, and its marks are the means around their 10% and 90% points. Its count includes its share of the bonds, so a formally empty shell has one too.", "Energies are from the Fermi level, and states are counted down to −12 eV, or −17 for Hf 5d. A shell may have gaps between its marks, so its centre is a mean and needn't be a level. Weight in a distant band can pull a mark far out, and the centre too.", "Densities of states are of both spins, and are converged to about 5%, except beside narrow peaks and in dips. Those at the Fermi level are averaged over about 0.1 eV, so beside a steep edge they take in its tail.", "The rest of the states lies in shells that aren't named, such as most elements' outer s, or in no orbital, as between the atoms. Most metals' empty p shells aren't projected on, so their neighbours' counts and shares take in part of that weight.", "These states are calculated without spin–orbit coupling, which would split Hf 5d.", "The remaining notes are on the crystal's structure and ground state.", "r²SCAN can give a metal moments that are too large, or that the real one lacks, and can choose the wrong order."], "structure": {"cell": {"a": 11.414}, "sites": [["Hf", "24e", 0.2902, 0, 0], ["Co", "4a", 0, 0, 0], ["Co", "24d", 0, 0.25, 0.25], ["Co", "32f", 0.1218, 0.1218, 0.1218], ["Co", "32f", 0.3265, 0.3265, 0.3265]], "relaxed_in": "r²SCAN", "starting_structure": "a calculated one from the Materials Project"}, "values": {"filled_shells": {"Hf 5d": {"electrons_per_atom": 3.2, "centre_eV": -2.57, "lower_mark_eV": -5.2, "upper_mark_eV": -0.5}, "Co 3d": {"electrons_per_atom": 7.8, "centre_eV": -2.8, "lower_mark_eV": -4.8, "upper_mark_eV": -0.9}}, "states_at_the_fermi_level_per_eV_per_atom": 0.69, "mean_states_per_eV_per_atom_in_ranges_from_the_fermi_level": {"−1.5 to 0 eV": 0.89, "−0.3 to 0 eV": 0.74, "0 to 0.3 eV": 0.75, "0 to 1.5 eV": 1.02}, "shares_at_the_fermi_level_percent": {"Co 3d": 72, "Hf 5d": 16, "the rest": 12}, "states_at_the_fermi_level_per_eV_per_atom_of_its_element": {"Hf 5d": 0.55, "Co 3d": 0.62}}, "ground_state": {"method": "r²SCAN", "program": "our DFT code", "energy_above_hull_meV_per_atom": 0, "magnetic_order": "ferromagnetic"}, "notes_on_the_results": {"notes": ["Within 1.5 eV of the Fermi level the density of states, per eV and atom and averaged over about 0.1 eV, is highest (1.46) at +0.70 eV. It stays above half of that from +0.18 to +1.43 eV. Within 1.5 eV of the Fermi level it is lowest (0.61) at −0.85 eV."]}, "run_times": {"this_property": ["Our DFT code, r²SCAN single point with density of states (29 atoms, 6×6×6 k-mesh, 10×10×10 k-mesh for the density of states, spin-polarised): 2.9 min on 16 vCPUs (AMD EPYC)."]}}